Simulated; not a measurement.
{"formula": "BiCu2AlSe4", "space_group": "I-42m", "property": "lattice thermal conductivity", "of": {"temperature_K": 300}, "method": {"name": "harmonic phonons by finite displacements in r²SCAN+rVV10", "program": "Our DFT code for the forces and phonopy 4.13 for the interpolation, with our own scripts for the force constants and sums", "known_error": "In our tests of r²SCAN, 11 of 136 crystals with a measured structure had an imaginary mode, and in 7 crystals whose lowest mode was at 20i to 73i cm⁻¹, VASP's lay within 9 cm⁻¹ of it."}, "notes": ["Wavevectors q are in the reciprocal axes of the conventional cell.", "The vibrations are calculated without spin–orbit coupling, which can shift them with such heavy atoms.", "The remaining notes are on the crystal's structure and ground state.", "The ground state's two gaps alone don't show whether spin–orbit coupling has inverted the bands.", "r²SCAN+rVV10 puts Cu's and Ag's filled d levels too high, so such a compound's gap is typically 0.6 to 1.1 eV too narrow, and can close.", "With spin–orbit coupling a gap in r²SCAN+rVV10 is usually too narrow, unless the bands are inverted, so it needn't be nearer the real one than the gap without."], "values": {"conductivity_W_per_m_K": null}, "structure": {"cell": {"a": 5.896, "c": 11.106}, "sites": [["Bi", "2a", 0, 0, 0], ["Cu", "4d", 0, 0.5, 0.25], ["Al", "2b", 0, 0, 0.5], ["Se", "8i", 0.2176, 0.2176, 0.359]], "relaxed_in": "r²SCAN+rVV10", "starting_structure": "a calculated one from the Alexandria database"}, "ground_state": {"method": "r²SCAN+rVV10", "program": "our DFT code", "energy_above_hull_meV_per_atom": 87, "magnetic_order": "none"}, "notes_on_the_results": {"notes": ["No conductivity was calculated, since the Boltzmann equation needs every phonon to be real.", "There are imaginary modes at 1 of the 4 wavevectors that were calculated. The lowest calculated mode is 42i cm⁻¹ at q = (1/2, 0, 1/2). It has 52% of its kinetic energy on Se and 45% on Bi. So the crystal would distort at 0 K, unless zero-point motion prevents it. Heat can make such a structure stable, which harmonic phonons can't show."]}, "run_times": {"this_property": ["Our DFT code, r²SCAN+rVV10 single point (8 atoms, 256 k-points): 24 s on 4 vCPUs (Intel Xeon).", "Our DFT code, r²SCAN+rVV10 single point, 34 runs: from 17 s (8 atoms, 256 k-points) to 70 s (16 atoms, 128 k-points) on 16 vCPUs (Intel Xeon), summing to 21 min.", "Our DFT code, r²SCAN DFPT permittivity and Born charges with their ground state (8 atoms, 200 k-points, further k-points of its own for the field's response): 19 s on 16 vCPUs (AMD EPYC).", "phonopy, phonon spectrum and thermal properties from given force constants (8 atoms): 2 s on 4 vCPUs (AMD EPYC).", "phonopy, phonon density of states from given force constants (8 atoms): 2 s on 4 vCPUs (AMD EPYC).", "Together these used 5.7 vCPU-hours."]}}